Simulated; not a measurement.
{"formula": "K6PtAs2", "space_group": "R-3m", "property": "Bader charges", "method": {"name": "r²SCAN+rVV10, with Bader's analysis of the density", "program": "our DFT code", "known_error": "In our tests on over 100 crystals, our DFT code's and VASP's mean charges of an element differed by 0.01 e in the median, and by about 0.3 e at most, in perchlorates, where our DFT code's match a calculation with all the electrons."}, "notes": ["A Bader charge is not an oxidation state: in a salt it's usually smaller, and in an alloy it also counts how the atoms share the space.", "Our own script averages the atoms' charges, and gives any maximum of the density on a bond between two like atoms of a non-metal or metalloid to those atoms.", "Electrons between the atoms, as in an electride, count as an atom's unless the density has a maximum there.", "The values leave out spin–orbit coupling."], "caution": "The crystal's structure or ground state is in some doubt; see the notes after the results.", "values": {"mean_charges_e": {"K": 0.7, "Pt": -1.09, "As": -1.55}, "mean_basin_volumes_Å3": {"K": 23.8, "Pt": 37.9, "As": 48.7}}, "structure": {"cell": {"a": 5.64, "c": 30.318}, "sites": [["K", "6c", 0, 0, 0.1902], ["K", "6c", 0, 0, 0.3006], ["K", "6c", 0, 0, 0.411], ["Pt", "3a", 0, 0, 0], ["As", "6c", 0, 0, 0.0828]], "relaxed_in": "r²SCAN+rVV10", "starting_structure": "a calculated one from the Alexandria database"}, "ground_state": {"method": "r²SCAN+rVV10", "program": "our DFT code", "energy_above_hull_meV_per_atom": 23, "magnetic_order": "none"}, "notes_on_the_results": {"notes": ["The remaining notes are on the crystal's structure and ground state.", "The ground state's bands, in r²SCAN+rVV10, touch or overlap only slightly, and that functional can close a real gap."]}, "run_times": {"this_property": ["Our DFT code, r²SCAN+rVV10 single point with Bader charges (9 atoms, 392 k-points): 7 s on 16 vCPUs (AMD EPYC)."]}}